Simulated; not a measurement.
{"formula": "Cs2RbAlH6", "space_group": "Fm-3m", "property": "band gap", "method": {"name": "HSE06, without phonons or spin–orbit coupling, but for the values that name the coupling", "program": "dft", "known_error": "In our tests on 150 semiconductors to which it gave 1 to 4 eV, HSE06 missed the measured gap by 0.3 eV on average, and was up to about 1 eV too narrow in ionic ones."}, "notes": ["HSE06's band edges were sought on its k-mesh, at points where the ground state's bands lie at or near their edges, and where its own levels pointed to a narrower gap. So a place that symmetry doesn't fix is usually taken from those bands, and is only rough.", "Coordinates of k are in the reciprocal axes of the conventional cell."], "structure": {"cell": {"a": 8.99}, "sites": [["Cs", "8c", 0.25, 0.25, 0.25], ["Rb", "4a", 0, 0, 0], ["Al", "4b", 0.5, 0.5, 0.5], ["H", "24e", 0.3027, 0, 0]], "relaxed_in": "r²SCAN", "starting_structure": "a calculated one from the Alexandria database"}, "values": {"band_gap_eV": 3.86, "gap_type": "indirect", "valence_top_at": "near k = (0.57, 0.57, 0)", "conduction_bottom_at": "Γ", "least_direct_gap_eV": 4.26, "least_direct_gap_at": "X", "band_gap_with_spin_orbit_eV": 3.86}, "ground_state": {"method": "r²SCAN", "program": "dft", "energy_above_hull_meV_per_atom": 0, "band_gap_eV": 3.43, "magnetic_order": "none"}, "notes_on_the_results": {"notes": ["Spin–orbit coupling doesn't change the gap in r²SCAN on this structure, and so is taken not to change HSE06's."]}, "run_times": {"this_property": ["HSE06 single point with band energies (10 atoms, 3×3×3 k-mesh, bands at 4 k-points): 7 s on 16 vCPUs (AMD EPYC).", "r²SCAN+SOC single point with band energies (10 atoms, 4×4×4 k-mesh, with a search for the band edges over many further k-points): 4 s on 16 vCPUs (AMD EPYC).", "Together these used 2.9 vCPU-minutes.", "Of these, the runs added for a study of the band edges with spin–orbit coupling (methods run: r²SCAN+SOC) used 64 vCPU-seconds.", "A calculation may also rest on runs that weren't added for it."]}}